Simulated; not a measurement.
{"formula": "Zr4AgAuN2", "space_group": "Amm2", "property": "optical response and colour of a metal", "method": {"name": "r²SCAN", "program": "dft", "known_error": "In our tests on 21 metals, its reflectance near 633 nm missed the measured one by 4 percentage points in the median, but by 19 to 28 in copper, TiN and AuAl₂, and in an earlier test by 38 in VN."}, "notes": ["The spectrum is that of independent particles, without local fields or spin–orbit coupling. The free electrons' damping isn't calculated, but taken as 0.1 eV. The transitions between bands are smeared by 0.1 eV, and their lifetimes, which would smooth peaks and dips, are left out.", "A reflectance is a flat surface's at normal incidence, and the colour is that of its mirror reflection in daylight. They and ε are means over polarisations. The film is free-standing and has that mean ε, and the sunlight is AM1.5G. The sphere is far smaller than the wavelength, and a value for a range is a mean over photon energy.", "The lowest plasmon is taken as the first energy at which ε₁ rises through zero with an ε₂ under 2, or under 5 if that zero is sharp. The strongest peak of energy loss can lie far higher. Over 8 eV ε₁ often grazes zero, so the plasmon can be many eV wide, and another zero could have counted. Its energy hasn't been tested against measurement."], "structure": {"cell": {"a": 4.579, "b": 3.259, "c": 17.264}, "sites": [["Zr", "2a", 0, 0, 0], ["Zr", "2a", 0, 0, 0.1797], ["Zr", "2b", 0.5, 0, 0.3945], ["Zr", "2b", 0.5, 0, 0.5753], ["Ag", "2a", 0, 0, 0.8321], ["Au", "2b", 0.5, 0, 0.7431], ["N", "2a", 0, 0, 0.59], ["N", "2b", 0.5, 0, 0.9842]], "relaxed_in": "r²SCAN", "starting_structure": "a calculated one from the Open Quantum Materials Database"}, "values": {"unscreened_plasma_energy_of_free_electrons_eV": 3.1, "least_unscreened_plasma_energy_over_polarisations_eV": 2.56, "polarisation_of_plasmon_and_onset": "along b", "lowest_plasmon_eV": 14.63, "interband_onset_eV": null, "reflectance_percent": {"450 nm": 45, "550 nm": 55, "633 nm": 57, "650 nm": 58}, "permittivity_at_633_nm": {"ε1": -2.8, "ε2": 20}, "interband_ε2": {"0.5 eV": 47, "0.75 eV": 38, "1 eV": 31, "1.25 eV": 34, "1.5 eV": 31, "2 eV": 19, "3 eV": 11, "5 eV": 8.7}, "plasmonic_quality_−ε1/ε2_at_633_nm": 0.14, "colour_CIELAB": {"L*": 79, "a*": -1, "b*": 9, "C*": 9}, "sunlight_absorbed_by_an_opaque_piece_percent": 44, "daylight_through_a_10_nm_film_percent": 26, "width_of_hyperbolic_range_eV": 0.0, "absorption_of_a_small_sphere_in_water_um2_per_um3": {"400 to 700 nm": 18, "700 to 1350 nm": 4.5}, "mean_interband_ε2_from_800_to_2500_nm": 35}, "ground_state": {"method": "r²SCAN", "program": "dft", "energy_above_hull_meV_per_atom": 17, "magnetic_order": "none"}, "notes_on_the_results": {"notes": ["The free electrons' plasma energy is 3.10 eV (3.1 along a, 3.5 along b and 2.6 along c). The plasmon is given for light polarised along b, where the crystal conducts best. That polarisation's ε₁ first rises through zero at 0.55 eV, but with an ε₂ of 55 that is too damped to count as a plasmon. The lowest zero that is sharp, or has little loss, is the plasmon at 14.63 eV.", "Up to 8 eV, the mean ε₂ of the transitions between bands has a local peak of 9.1 at 4.9 eV. For light polarised along b, the ε₂ of the transitions between bands is already over 1 at 0.3 eV, the lowest energy that is looked at, so no onset is given. A clear window, in which it stays under 1 just above the plasmon, is looked for only where the plasmon lies under 5 eV.", "At 633 nm, by axis, ε is −7.1 + 20i along a, −3.9 + 17i along b and 2.5 + 22i along c. Depending on the polarisation, it reflects 61% along a, 56% along b and 53% along c, a contrast of 8 points.", "Between 0.5 and 5 eV, a small sphere of it in water absorbs with its most prominent peak at 4.16 eV, where its cross-section for each volume is 47 μm² per μm³ and ε is −0.04 + 5.9i for the polarisation that absorbs most. The sphere's plasmon needs ε₁ near −3.5 and a small ε₂.", "From 2.47 eV to 4.16 eV, ε₁ is negative for one polarisation and positive for another, and that is the widest of several such stretches. But to count as hyperbolic it has to be larger in size than ε₂ in both, and no such range is 0.05 eV wide. Within that stretch it comes nearest at 3.16 eV, where ε is 2.6 + 9.2i along a, −2.7 + 12i along b and −0.35 + 10i along c."]}, "run_times": {"this_property": ["r²SCAN single point with independent-particle optics (8 atoms, 450 k-points, 225-point k-mesh for the optics, 110 bands, k·p interpolation between the k-points): 82 s on 4 vCPUs (AMD EPYC)."]}}